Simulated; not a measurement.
{"formula": "NbO2F", "space_group": "P-1", "property": "refractive index and optical absorption", "method": {"name": "r²SCAN by independent particles, moved to HSE06's gap, without excitons, local fields, phonons or spin–orbit coupling", "program": "dft", "known_error": "In our tests on 54 crystals with direct gaps over 1.2 eV, it missed the refractive index measured below the gap by 3% on average, while Abbe numbers were about a quarter too high, and absorption near the edge was often only half the measured."}, "notes": ["The onsets share the error of HSE06's gap. In our tests on 25 oxides of early transition metals to which it gave 2 to 4 eV, HSE06 missed the measured gap, mostly an edge of absorption, by 0.4 eV on average, and was usually too wide.", "The remaining notes are on the crystal's structure and ground state.", "The gap in r²SCAN is typically 20 to 30% too narrow, by our tests."], "structure": {"cell": {"a": 5.472, "b": 5.577, "c": 13.614, "alpha": 87.02, "beta": 88.96, "gamma": 61.5}, "sites": [["Nb", "2i", 0.1235, 0.2064, 0.917], ["Nb", "2i", 0.1787, 0.1608, 0.4166], ["Nb", "2i", 0.4712, 0.5158, 0.7508], ["O", "1a", 0, 0, 0], ["O", "1b", 0, 0, 0.5], ["O", "1c", 0, 0.5, 0], ["O", "1f", 0.5, 0, 0.5], ["O", "2i", 0.1613, 0.6618, 0.1702], ["O", "2i", 0.1624, 0.6752, 0.6692], ["O", "2i", 0.324, 0.345, 0.3353], ["O", "2i", 0.3624, 0.3035, 0.8315], ["F", "1d", 0.5, 0, 0], ["F", "1g", 0, 0.5, 0.5], ["F", "2i", 0.3409, 0.8287, 0.336], ["F", "2i", 0.3336, 0.8254, 0.8371]], "relaxed_in": "r²SCAN", "starting_structure": "a calculated one from the Materials Project"}, "values": {"refractive_index_at_long_wavelengths": 2.02, "electronic_permittivity": 4.07, "refractive_index_at_589_nm": 2.1, "refractive_index_at_589_nm_by_polarisation": {"at 45° from b": 1.75, "at 37° from a": 2.18, "at 46° from b": 2.32}, "birefringence_at_long_wavelengths": 0.495, "birefringence_at_589_nm": 0.571, "abbe_number": 17, "onset_of_direct_absorption_at_1_per_μm_eV": 4.0, "onset_above_band_gap_eV": 1.16, "onset_of_direct_absorption_at_10_per_μm_eV": 4.25, "direct_absorption_at_589_nm_per_μm": 0, "efficiency_of_an_ideal_solar_cell_0.5_μm_thick_by_direct_absorption_percent": 0.4}, "ground_state": {"method": "r²SCAN", "program": "dft", "energy_above_hull_meV_per_atom": 95, "magnetic_order": "none"}, "notes_on_the_results": {"notes": ["Every transition is moved up by 1.00 eV, which makes the least direct gap 2.84 eV, as in HSE06. That is also its band gap.", "The transition across r²SCAN's least direct gap, at Γ, is forbidden or nearly so: its Kane energy 2|p|²/m is under 0.01 eV. The first transition at that point whose mean Kane energy is 1 eV or more lies 1.20 eV higher.", "Direct absorption that is under 1 per μm, but can still matter in a thick piece, begins at the least direct gap of 2.84 eV.", "Some polarisation reaches 1 per μm at 3.97 eV, and at 4.07 eV all of them do, a spread of 0.10 eV. The first polarisation lies at 47° from c and the last at 46° from c, 85° apart.", "Up to 10 eV, the mean ε₂, smoothed by 0.1 eV, has a peak of 5.7 at 5.7 eV.", "Sunlight (AM1.5G) offers 2.8 mA/cm² above the band gap of 2.84 eV, of which a film 500 nm thick on a mirror, with no reflection at its front, absorbs 0.2. With only the radiative loss of a perfect absorber with that gap, a film's efficiency would be 0.4%.", "The remaining notes are on the crystal's structure and ground state.", "The crystal lies 95 meV per atom above another structure of this formula, one from our own calculations in space group P3_121."]}, "run_times": {"this_property": ["HSE06 single point with band energies (24 atoms, 32 k-points, bands at 5 k-points): 59 s on 16 vCPUs (Intel Xeon).", "r²SCAN single point with independent-particle optics (24 atoms, 50 k-points, 202 bands, k·p interpolation between the k-points): 48 s on 16 vCPUs (Intel Xeon).", "r²SCAN single point with independent-particle optics (24 atoms, 50 k-points, 1 k-point for the optics, 66 empty bands): 29 s on 16 vCPUs (Intel Xeon).", "Together these used 36 vCPU-minutes."]}}